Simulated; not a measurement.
{"formula": "Bi2AlCrO6", "space_group": "R3", "property": "lattice thermal conductivity", "of": {"temperature_K": 600}, "method": {"name": "the phonons' Boltzmann equation with three-phonon, four-phonon and isotope scattering but none by spins, and wave-like tunnelling between branches, on forces from r²SCAN+U", "program": "The DFT code, phono3py 4.13 and FourPhonon 1.3, with our own scripts for the force constants", "known_error": "In our test of r²SCAN near 300 K on 7 crystals with such strongly damped phonons, it was typically a factor of 1.4 from the measured value, and mostly too low. None of those was a metal or a magnet, or held hydrogen."}, "notes": ["The crystal is taken as perfectly ordered, and any mixing of its elements on one kind of site, as in a solid solution, would usually lower the conductivity, and greatly if their masses differ widely.", "The conductivity is a mean over directions, for the perfect lattice as it is at 0 K, whether or not that survives to this temperature.", "The force constants were fitted to the forces in 70 randomly displaced supercells, with Born charges found by perturbation theory with PBEsol+U, on the crystal as relaxed in that, with a U of 2.8 eV on Cr.", "The forces are those of the antiferromagnetic state that was calculated, at 0 K. Heat that the spins carry is left out, and so is their scattering of phonons. That scattering would lower the lattice's part, above all where the spins are disordered. In our test at 300 K, MnF₂, MnO and MnTe, and NiO and Fe₂O₃ with a U, came out at 0.7 to 1.4 times their measured conductivities, but Cr₂O₃ at 3.4 times.", "The strongest bonds set the cubic forces' share, which says little of a loosely held atom.", "The carriers' medians are weighted by the heat that each mode carries, and that of the free path needn't be the product of the other two. These medians follow whichever modes still carry the heat, so more scattering can raise them.", "Branches are counted from the lowest at each wavevector.", "The phonons' mesh has 1,215 wavevectors, and a listed mode's share of the heat is that of all its equivalent wavevectors together. The modes nearest Γ also stand for the longer waves that the mesh misses, so their shares, and those of the lowest frequencies, depend on the mesh. The four-phonon rates are sampled at random, so the lifetime and share of a mode that is scattered mostly that way can be far off.", "Tunnelling between branches is in the conductivity, and is left out of the shares of the heat and of the medians.", "An element's sites are numbered in the order in which the structure lists them.", "The heat capacity and the diffusivity too are the vibrations' alone.", "Wavevectors q are in the reciprocal axes of the conventional cell.", "The vibrations are calculated without spin–orbit coupling, which can shift them with such heavy atoms.", "The remaining notes are on the crystal's structure and ground state.", "In our tests on oxides, the gap in r²SCAN with a U missed measured ones by 0.5 eV on average, and was about as often too wide as too narrow.", "With spin–orbit coupling a gap in r²SCAN+U is usually too narrow, so it needn't be nearer the real one than the gap without.", "r²SCAN+U can choose the wrong magnetic order, or give one to a crystal that really has none."], "caution": "Some of these results are doubtful; see the notes after them.", "values": {"conductivity_W_per_m_K": 2.5, "conductivity_by_axis_W_per_m_K": {"a": 2.4, "b": 2.4, "c": 2.5}, "isotopically_pure_conductivity_W_per_m_K": 2.5, "conductivity_in_100_nm_grains_W_per_m_K": 2.0, "conductivity_by_axis_within_one_100_nm_grain_W_per_m_K": {"a": 2.0, "b": 2.0, "c": 1.9}, "frequency_below_which_heat_is_carried_in_100_nm_grains_cm-1": {"50%": 58, "90%": 287}, "percent_of_heat_by_the_lowest_three_branches_in_100_nm_grains": 68, "lattice_thermal_diffusivity_mm2_per_s": 0.73, "isochoric_heat_capacity_MJ_per_m3_K": 3.35, "heat_carriers": {"median_free_path_nm": 25, "median_speed_km_per_s": 2.7, "median_lifetime_ps": 8.0, "percent_of_heat_capacity_that_carries_half_the_heat": 0.23}, "frequency_below_which_heat_is_carried_cm-1": {"50%": 50, "90%": 246}, "percent_of_heat_by_frequency_cm-1": {"0 to 50": 50, "50 to 100": 30, "100 to 150": 4, "150 to 200": 3, "200 to 250": 4, "250 to 300": 3, "300 to 350": 2, "over 350": 5}, "percent_of_heat_by_branch": {"1": 19, "2": 25, "3": 33, "4": 1, "5": 3, "6": 2, "7 to 30": 16}, "modes_that_carry_the_most_heat": [{"branch": 3, "at": "q = (0, 0, 1/5)", "equivalent_wavevectors": 2, "frequency_cm-1": 28, "speed_km_per_s": 5.5, "lifetime_ps": 62, "percent_of_heat": 8.0}, {"branch": 3, "at": "q = (1/9, 0, 0)", "equivalent_wavevectors": 6, "frequency_cm-1": 44, "speed_km_per_s": 5.2, "lifetime_ps": 12, "percent_of_heat": 7.4}, {"branch": 1, "at": "q = (1/9, 0, 0)", "equivalent_wavevectors": 6, "frequency_cm-1": 23, "speed_km_per_s": 2.8, "lifetime_ps": 27, "percent_of_heat": 4.7}, {"branch": 3, "at": "q = (1/9, 0, 1/5)", "equivalent_wavevectors": 6, "frequency_cm-1": 51, "speed_km_per_s": 5.0, "lifetime_ps": 9.0, "percent_of_heat": 4.0}, {"branch": 2, "at": "q = (0, 1/9, 1/5)", "equivalent_wavevectors": 6, "frequency_cm-1": 30, "speed_km_per_s": 3.0, "lifetime_ps": 24, "percent_of_heat": 3.8}, {"branch": 2, "at": "q = (1/9, 0, 0)", "equivalent_wavevectors": 6, "frequency_cm-1": 26, "speed_km_per_s": 3.1, "lifetime_ps": 18, "percent_of_heat": 3.8}, {"branch": 3, "at": "q = (0, 1/9, 1/5)", "equivalent_wavevectors": 6, "frequency_cm-1": 50, "speed_km_per_s": 5.0, "lifetime_ps": 8.2, "percent_of_heat": 3.6}, {"branch": 2, "at": "q = (1/9, 0, 1/5)", "equivalent_wavevectors": 6, "frequency_cm-1": 29, "speed_km_per_s": 2.9, "lifetime_ps": 18, "percent_of_heat": 2.7}], "heat_capacity_weighted_anharmonic_linewidth_percent_of_frequency": 7.9, "cubic_forces_at_classical_thermal_displacements_percent_of_harmonic": 19, "four_phonon_percent_of_heat_carrying_phonons_scattering": 21, "tunnelling_percent_of_conductivity": 33}, "structure": {"cell": {"a": 5.449, "c": 13.479}, "sites": [["Bi", "3a", 0, 0, 0], ["Bi", "3a", 0, 0, 0.4988], ["Al", "3a", 0, 0, 0.2235], ["Cr", "3a", 0, 0, 0.7219], ["O", "9b", 0.1171, 0.3399, 0.2932], ["O", "9b", 0.1217, 0.7676, 0.796]], "relaxed_in": "r²SCAN+U (U = 1 eV on Cr)", "starting_structure": "a calculated one from the Alexandria database"}, "ground_state": {"method": "r²SCAN+U", "program": "dft", "energy_above_hull_meV_per_atom": 39, "magnetic_order": "antiferromagnetic"}, "notes_on_the_results": {"notes": ["The conductivity would be 20% higher without four-phonon scattering, and unchanged in the relaxation-time approximation.", "Our own correction for the longest sound waves, which phono3py's mesh samples poorly, gives 11% of the conductivity.", "The grains' walls are taken to scatter every phonon. The conductivity in grains includes 0.81 W/(m K) of tunnelling, which was calculated again with the walls' scattering added to the modes' widths. The values by axis within one grain include tunnelling.", "Tunnelling isn't calculated again for the mean values without four-phonon scattering and with one isotope of each element, but is held at 0.81 W/(m K).", "By the fitted force constants, the lowest optical mode at Γ is 83 cm⁻¹, moving the atoms mostly perpendicular to c, with 86% of its kinetic energy on Bi (46% on Bi2 and 40% on Bi1); and the lowest mode of the waves that double the cell, at q = (0, 1/2, 1), is 56 cm⁻¹, moving the atoms mostly perpendicular to c, with 98% of its kinetic energy on Bi (50% on Bi2 and 48% on Bi1). A mode can be low because its atoms are heavy, so these shares needn't show which atom is held most loosely.", "At 600 K its phonons are strongly damped. Heat then also shifts their frequencies, which is left out, and can change the value by a third or more.", "A separate calculation of its harmonic spectrum, by frozen waves, found no imaginary mode at its own wavevectors."]}, "run_times": {"this_property": ["Drawing of randomly displaced supercells: 2 s on 4 vCPUs (Intel Xeon).", "r²SCAN+U single point, 74 runs (spin-polarised): from 11 s (60 atoms, 6 k-points) to 52 s (100 atoms, 2×2×2 k-mesh) on 16 vCPUs, summing to 35 min.", "PBEsol+U single point (20 atoms, 49 k-points, spin-polarised): 19 s on 4 vCPUs (Intel Xeon).", "PBEsol+U single point (20 atoms, 196 k-points, spin-polarised): 11 s on 16 vCPUs (AMD EPYC).", "PBEsol+U relaxation (20 atoms, 49 k-points, spin-polarised, 7 steps): 13 s on 16 vCPUs (AMD EPYC).", "PBEsol+U single point with band energies, 2 runs (20 atoms, 196 k-points, spin-polarised): 12 s (bands at 14 k-points) and 18 s (bands at 48 k-points) on 16 vCPUs (AMD EPYC).", "PBEsol+U DFPT permittivity and Born charges with their ground state (20 atoms, 64 k-points, further k-points of its own for the field's response, spin-polarised): 23 s on 16 vCPUs (AMD EPYC).", "phono3py and FourPhonon, phonon Boltzmann transport with three-phonon scattering and randomly sampled four-phonon processes, after a fit of force constants to given forces (10 atoms, 1,215 three-phonon q-points): 5.2 min on 16 vCPUs (AMD EPYC).", "Together these used 11 vCPU-hours."]}}